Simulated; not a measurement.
{"material": "amorphous Sb₄₀Se₄₇S₁₃", "nominal_atomic_percent": {"S": 13.0, "Sb": 40.0, "Se": 47.0}, "how_its_cells_were_made": "A learned potential (a NEP) cooled 6 melts of about 100 atoms (starting temperature 1200 K) at 0.7 to 2.1 K/ps, under 0.3 GPa, and another, PET-MAD, annealed them. VASP, in r²SCAN+rVV10 without spin, then relaxed each glass's atoms and volume at 0 K. The melts were cooled under a load, which was chosen to bring six trial glasses near their measured densities. So fast a quench leaves more disorder than a real glass has, and the composition may really crystallise or unmix.", "cells": 6, "density": {"method": "The volume that VASP's r²SCAN+rVV10 gave after the learned potential's quench.", "known_error": "It was about 4% under the measured density in 32 chalcogenide glasses and films.", "g_per_cm3": 5.01}, "thermal_conductivity": {"method": "Calculated by the harmonic theory of Allen and Feldman, in r²SCAN+rVV10 without spin, by our plane-wave PAW DFT code. That relaxed each cell's atoms again at its volume, to 0.003 eV/Å, and found its force constants by perturbation theory, at 300 eV and Γ. They were interpolated to 4×4×4 wavevectors, with the long-ranged forces of the Born charges. Those forces are left out in cell 3, where the filled and empty levels at that k-point, which may be a defect's, lie within 0.5 eV, and the levels there are smeared by 0.05 eV. A mode's diffusivity sums its couplings to the others by the heat flux, and we gave that sum's delta function a Gaussian's standard deviation of 0.34 to 0.36 meV, which is four spacings of the lower half of the modes. The modes have Bose–Einstein statistics, and the structure is frozen at every temperature. Anharmonicity, the long free paths of sound waves, any electrons' heat and a film's interfaces are left out.", "known_error": "It usually reads low, and it failed its check on changes. For about 35 chalcogenide glasses and films at room temperature, it gave a median of about 0.75 of the measured value, and 0.6 to 1.15 for eight in ten. Most bulk selenides read about 0.7, as did Ge₂Sb₂Te₅, the best-measured film, while one laboratory's films and two Te-rich glasses mostly read high. It followed the changes among bulk Ge–Ga–Se glasses, but among like tellurides it did worse than assuming none. Other temperatures are unchecked, and many such glasses soften or crystallise below 600 K.", "numerical_tests": "In tests on about ten chalcogenide cells, another k-point moved the value at 300 K by up to 4%, and the recommended 500 eV by about 1% at most. Leaving out the Born charges' forces lowered it by 2 to 6%. VASP's force constants, with our own sum, gave 7% more in one cell. Twice the atoms moved GeSe₂'s by −1 ± 3%.", "cautions": ["Some of these results are doubtful; see the notes after them."], "at_300_k_w_per_m_k": 0.184, "its_standard_error_over_the_cells": 0.006, "by_cell_at_300_k_w_per_m_k": {"1": 0.209, "2": 0.17, "3": 0.172, "4": 0.183, "5": 0.176, "6": 0.194}, "thermal_diffusivity_at_300_k_mm2_per_s": 0.138, "by_temperature_w_per_m_k": {"100 K": 0.163, "150 K": 0.175, "200 K": 0.18, "250 K": 0.183, "300 K": 0.184, "400 K": 0.185, "500 K": 0.186, "600 K": 0.187}, "notes_on_the_results": {"cautions": ["In cell 1, some interpolated modes away from Γ are imaginary, and are left out.", "In cell 1, halving or doubling the Gaussian changes the value at 100 K by 11%."]}}, "minimum_thermal_conductivity": {"method": "Cahill and Pohl's formula, for comparison, with the speeds of sound from Voigt's averages of VASP's r²SCAN+rVV10 elastic constants. For those a learned potential proposed how the ions follow a strain.", "known_error": "It reads high. For about 35 chalcogenides, the value at 300 K was a median 1.3 times the measured one, and 1.1 to 2.1 for eight in ten. Such cells' Young's moduli average about 14% under the measured ones, so the speeds are probably a little low.", "longitudinal_and_transverse_speeds_km_per_s": [2.31, 1.24], "at_300_k_w_per_m_k": 0.27, "at_high_temperature_w_per_m_k": 0.28}, "thermodynamics": {"method": "Our harmonic sums over the same r²SCAN+rVV10 modes of our DFT code, at constant volume.", "known_error": "They weren't checked against measurements. They leave out anharmonicity, expansion, the glass transition and the configurational entropy.", "heat_capacity_j_per_g_k": {"100 K": 0.205, "150 K": 0.238, "200 K": 0.253, "250 K": 0.261, "300 K": 0.266, "400 K": 0.271, "500 K": 0.273, "600 K": 0.274}, "vibrational_entropy_at_300_k_j_per_k_and_mole_of_atoms": 43.5, "zero_point_energy_mev_per_atom": 23.8}, "vibrations": {"method": "Our sums over the same harmonic r²SCAN+rVV10 modes and Allen–Feldman diffusivities of our DFT code, with the cells pooled. A participation ratio is 1 where all atoms share a mode's energy equally.", "known_error": "They weren't checked against measurements. In four cells of various glasses, VASP's wavenumbers agreed within about 5 cm⁻¹ (root mean square). So small a cell describes the lowest band poorly, and overstates a localised mode's participation ratio.", "columns": ["per cent of the modes", "their mean diffusivity in mm²/s", "per cent of the conductivity at 300 K", "their mean participation ratio at Γ", "per cent of the infrared intensity at Γ, by the Born charges of cells 1, 2, 4, 5 and 6"], "by_wavenumber_per_cm": {"0 to 20": [2.5, 0.532, 9.8, 0.41, 0.7], "20 to 40": [9.2, 0.305, 21.2, 0.48, 2.7], "40 to 60": [12.0, 0.219, 19.8, 0.47, 4.3], "60 to 80": [12.3, 0.157, 14.3, 0.44, 5.7], "80 to 100": [10.5, 0.13, 10.1, 0.4, 8.3], "100 to 120": [8.2, 0.104, 6.3, 0.33, 7.7], "120 to 140": [5.2, 0.061, 2.3, 0.18, 5.8], "140 to 160": [4.7, 0.076, 2.6, 0.15, 12.0], "160 to 180": [6.2, 0.071, 3.1, 0.2, 11.7], "180 to 200": [8.5, 0.079, 4.7, 0.26, 13.1], "200 to 220": [9.0, 0.063, 3.9, 0.22, 6.5], "220 to 240": [3.4, 0.029, 0.7, 0.1, 2.7], "240 to 260": [0.8, 0.024, 0.1, 0.03, 3.0], "260 to 280": [1.6, 0.031, 0.3, 0.04, 5.1], "280 to 300": [2.2, 0.025, 0.4, 0.04, 4.8], "300 to 320": [2.1, 0.014, 0.2, 0.03, 3.7], "320 to 340": [1.4, 0.007, 0.1, 0.03, 2.1], "340 to 360": [0.1, 0.0, 0.0, 0.02, 0.0]}}, "dielectric_response": {"method": "Perturbation theory in r²SCAN+rVV10 by our DFT code, on one shifted k-point, with the ions' part from the harmonic modes at Γ. One soft mode can dominate that part in a cell, so these are medians over cells 1, 2, 4, 5 and 6.", "known_error": "These weren't checked against measurements, and defect levels in a quenched cell's gap can inflate them. In 99 chalcogenide cells the electronic constant was a median 6% above that of a method in VASP, and the static one 9%. In cells 2 and 4, the program warned that the k-points may be too few for this response.", "electronic_dielectric_constant": 10.5, "static_dielectric_constant": 36.3, "mean_born_charges_e": {"S": -2.36, "Sb": 3.29, "Se": -2.15}}, "notes_on_the_results": {"remarks": ["1 of the 6 melts showed Bragg peaks at first, and ended amorphous only when cooled again, faster."]}, "run_times": ["r²SCAN+rVV10 relaxation, perturbation theory with a field and Allen–Feldman sums in our DFT code, 5 runs (100 atoms): 992 to 1,166 s each on 16 vCPUs (AMD EPYC).", "r²SCAN+rVV10 relaxation, perturbation theory and Allen–Feldman sums in our DFT code (100 atoms): 896 s on 16 vCPUs (AMD EPYC)."]}